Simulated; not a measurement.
{"formula": "La3AlCrS7", "space_group": "P2_1", "property": "surface energy and band edges", "of": {"face": "(1 0 -1)", "termination": "S, with S at 0.61 Å and La at 0.94 Å beneath it as cut"}, "method": {"name": "r²SCAN on a slab, with HSE06 for the band edges that are marked so", "program": "dft", "known_error": "Magnets with a gap are untested, and on ten faces of other crystals ionisation energies were on average 0.8 eV too low in r²SCAN and 0.4 eV off in HSE06, and up to 1.7 and 1.1 too low."}, "notes": ["The slab was started in the crystal's magnetic order, and no other was tried at the face.", "The band edges are the crystal's own, and leave out the face's states in the gap.", "The moments are sizes, for each element's outermost atoms, however deep those lie. Each is within a sphere whose radius is about 0.4 of its atom's shortest bond, so a change in that bond at the face changes the value by that alone.", "The cut breaks 12.9 La–S (2.88 to 3.03 Å) bonds per nm², for the two new faces together.", "The slab's atoms weren't shaken in DFT, so any distortion that orders the orbitals at the face may have been missed. In our tests with a U on six faces whose ions have a choice of orbitals, shaking lowered two surface energies, by 12 and 23%.", "The slab is bare and stoichiometric. A learned potential (PET-OMat) chose its cut and starting positions, from which r²SCAN relaxed it, with its middle held. A reconstruction may have been missed.", "The remaining notes are on the crystal's structure and ground state.", "r²SCAN can choose the wrong magnetic order, or give one to a crystal that really has none."], "caution": "The crystal's structure or ground state is in some doubt; see the notes after the results.", "structure": {"cell": {"a": 10.283, "b": 6.082, "c": 17.649, "beta": 90.1}, "sites": [["La", "2a", 0.0046, 0, 0.131], ["La", "2a", 0.0548, 0.4975, 0.3178], ["La", "2a", 0.2017, 0.4884, 0.5634], ["La", "2a", 0.3012, 0.9906, 0.9368], ["La", "2a", 0.4429, 0.9922, 0.1811], ["La", "2a", 0.4902, 0.4922, 0.3674], ["Al", "2a", 0.2483, 0.9126, 0.4178], ["Al", "2a", 0.2502, 0.4144, 0.0836], ["Cr", "2a", 0.2493, 0.2779, 0.7512], ["Cr", "2a", 0.2503, 0.7775, 0.7497], ["S", "2a", 0.0598, 0.4958, 0.7077], ["S", "2a", 0.0611, 0.7654, 0.4606], ["S", "2a", 0.0922, 0.9951, 0.8248], ["S", "2a", 0.0972, 0.2673, 0.0074], ["S", "2a", 0.218, 0.2694, 0.1996], ["S", "2a", 0.2233, 0.0322, 0.6392], ["S", "2a", 0.2473, 0.2773, 0.4169], ["S", "2a", 0.2471, 0.7785, 0.0834], ["S", "2a", 0.2801, 0.5316, 0.8617], ["S", "2a", 0.2818, 0.7684, 0.3022], ["S", "2a", 0.4057, 0.7684, 0.4911], ["S", "2a", 0.4098, 0.5579, 0.6786], ["S", "2a", 0.4379, 0.0584, 0.7941], ["S", "2a", 0.4391, 0.2697, 0.0425]], "relaxed_in": "r²SCAN", "starting_structure": "a calculated one from the Materials Project", "slab": {"atoms": 144, "thickness_A": 26.7, "surface_cell": {"a": 6.08, "b": 20.41, "gamma": 90.0}}}, "values": {"surface_energy_J_per_m2": 0.75, "ionisation_energy_eV": 4.6, "electron_affinity_eV": 3.9, "ionisation_energy_hse06_eV": 5.43, "electron_affinity_hse06_eV": 3.36, "gap_at_face_eV": 0.56, "empty_surface_states_below_conduction_bottom_eV": 0.14, "tensile_surface_stress_averaged_over_directions_N_per_m": 1.6, "outer_atoms_move_out_from_slab_middle_A": {"S": -0.21}, "moment_within_spheres_of_topmost_atoms_μB": {"Cr": 3.23}, "their_moment_within_spheres_in_the_crystal_μB": {"Cr": 3.27}}, "ground_state": {"method": "r²SCAN", "program": "dft", "energy_above_hull_meV_per_atom": 0, "magnetic_order": "ferrimagnetic", "kind_of_order_is_decided_in_this_method": false}, "notes_on_the_results": {"notes": ["Another cut of this face gives 0.76 J/m².", "The remaining notes are on the crystal's structure and ground state.", "The crystal's relaxation began in space group P6_3 with 24 atoms in the primitive cell, and didn't keep that symmetry.", "The magnetic order is undecided, since the states that were compared may fill their orbitals differently. Its opposed Cr moments are equal, as in an antiferromagnet, and it counts as ferrimagnetic only because no symmetry relates their sites.", "Against the structure on which the magnetic orders were first compared, the lowest one's relaxation shifts atoms by up to 0.22 Å.", "Without a U, the gap in r²SCAN of a compound with moments on an open d shell can be several times too narrow."]}, "run_times": {"this_property": ["The learned potential PET-OMat, first guess at the structure, which DFT may not use (48 atoms): 14 s on 4 vCPUs (Intel Xeon).", "The learned potential PET-OMat, screening and relaxations of candidate slabs, 5 runs: from 2.4 min (at most 96 atoms, 1 face) to 9.5 min (at most 200 atoms, 5 faces) on 16 vCPUs (AMD EPYC), summing to 24 min.", "r²SCAN relaxation in a fixed cell, 8 runs (spin-polarised, cell with vacuum): from 3.3 min (96 atoms, 12 k-points, 5 steps) to 13 min (96 atoms, 8 k-points, 8 steps) on 16 vCPUs, summing to 49 min.", "r²SCAN relaxation in a fixed cell, 4 runs (144 atoms, 8 k-points, spin-polarised, cell with vacuum): from 4.1 min (6 steps) to 11 min (7 steps) on 32 vCPUs, summing to 24 min.", "r²SCAN single point, 20 runs (spin-polarised): from 18 s (48 atoms, 6 k-points, cell with vacuum) to 9.3 min (144 atoms, 10 k-points, cell with vacuum) on 16 vCPUs, summing to 49 min.", "r²SCAN single point (144 atoms, 10 k-points, spin-polarised, cell with vacuum): 2.5 min on 32 vCPUs (AMD EPYC).", "r²SCAN single point with band energies, 7 runs (spin-polarised): from 42 s (48 atoms, 6 k-points, bands at 1 k-point) to 20 min (144 atoms, 10 k-points, bands at 14 k-points, cell with vacuum) on 16 vCPUs (Intel Xeon), summing to 72 min.", "r²SCAN single point with band energies (144 atoms, 10 k-points, bands at 10 k-points, spin-polarised, cell with vacuum): 8.6 min on 32 vCPUs (AMD EPYC).", "HSE06 single point with band energies (48 atoms, 6 k-points, bands at 5 k-points, spin-polarised): 4.1 min on 32 vCPUs (Intel Xeon).", "HSE06 single point, 6 runs (spin-polarised, cell with vacuum): from 7.9 min (48 atoms, 6 k-points) to 26 min (96 atoms, 3 k-points) on 16 vCPUs, summing to 75 min.", "Together these used 92 vCPU-hours.", "These runs were for 6 cuts of its faces together."]}}